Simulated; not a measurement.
{"formula": "Ti3O", "space_group": "P312", "property": "vacancy", "of": {"defect": "O vacancy", "site": ["O", "2g", 0, 0, 0.3332], "charge": 0}, "method": {"name": "r²SCAN supercell, relaxed in a fixed cell", "program": "dft", "known_error": "In 25 pure metals the vacancy's energy was 0.3 eV from the measured one on average and up to 1.1 eV off, and O's in twelve oxides 0.8 eV and up to 1.9; no alloy or metallic compound was checked, and of magnetic compounds only two oxides, whose O vacancies were 0.3 and 0.9 eV too high."}, "notes": ["It is in a supercell of 96 atoms that repeats every 10.3 Å.", "In the compound the chemical potential of O is at most its element's, and wherever it is lower, the vacancy costs less by as much.", "An element's sites are numbered in the order in which the structure lists them.", "The remaining notes are on the crystal's structure and ground state.", "A real form can lie above another if it is made at high pressure or temperature. DFT can also misrank two forms, as r²SCAN puts rutile above anatase, and hcp Co above bcc."], "caution": "The crystal's structure or ground state is in some doubt; see the notes after the results.", "structure": {"cell": {"a": 5.131, "c": 14.221}, "sites": [["Ti", "6l", 0.0066, 0.3339, 0.9117], ["Ti", "6l", 0.3334, 0.0052, 0.5787], ["Ti", "6l", 0.3338, 0.0062, 0.2447], ["O", "1a", 0, 0, 0], ["O", "1c", "1/3", "2/3", 0], ["O", "2g", 0, 0, 0.3332], ["O", "2i", "2/3", "1/3", 0.3331]], "relaxed_in": "r²SCAN", "starting_structure": "a calculated one from the Materials Project"}, "values": {"formation_energy_with_its_atom_put_in_its_element_eV": 6.0, "the_same_with_no_atom_moved_eV": 6.03, "element_as": "O₂ molecules", "change_of_net_moment_muB": 0.0}, "ground_state": {"method": "r²SCAN", "program": "dft", "energy_above_hull_meV_per_atom": 10, "magnetic_order": "none"}, "notes_on_the_results": {"notes": ["Of the sites that DFT relaxed, the cheapest is O3.", "Relaxing moves the nearest atoms: 6 Ti by 0.01 Å outwards on average.", "A learned potential (PET-OMat) gave DFT its first guesses, and found no other low minimum by pushing the atoms around this vacancy. Also relaxed: O1, 0.03 eV higher (its largest move is Ti's 0.02 Å); O4, 0.11 eV higher (its largest move is Ti's 0.02 Å); O2, 0.26 eV higher (its largest move is Ti's 0.02 Å). Part of that comparison is only on the relaxation's coarser k-points.", "The remaining notes are on the crystal's structure and ground state.", "The crystal lies 10 meV per atom above another structure of this formula, one from our own calculations in space group Cmmm."]}, "run_times": {"this_property": ["The learned potential PET-OMat, relaxations of a supercell with a vacancy (95 atoms, 4 defect positions): 37 s on 16 vCPUs (Intel Xeon).", "r²SCAN relaxation in a fixed cell, 5 runs (18 k-points): from 88 s (95 atoms, 4 steps) to 2.0 min (95 atoms, 5 steps) on 16 vCPUs (AMD EPYC), summing to 8.9 min.", "r²SCAN single point, 16 runs: from 52 s (95 atoms, 18 k-points) to 8.6 min (95 atoms, 144 k-points) on 16 vCPUs, summing to 42 min.", "r²SCAN single point (24 atoms, 72 k-points): 27 s on 4 vCPUs (AMD EPYC).", "Together these used 14 vCPU-hours.", "Its runs, timed or not, include those on the perfect crystal, but not any shared ones behind its element's energy."]}}